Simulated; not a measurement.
{"formula": "Mg2PdAg", "space_group": "P4/mmm", "property": "optical response and colour of a metal", "method": {"name": "r²SCAN", "program": "dft", "known_error": "In our tests on 21 metals, its reflectance near 633 nm missed the measured one by 4 percentage points in the median, but by 19 to 28 in copper, TiN and AuAl₂, and in an earlier test by 38 in VN."}, "notes": ["The spectrum is that of independent particles, without local fields or spin–orbit coupling. The free electrons' damping isn't calculated, but taken as 0.1 eV. The transitions between bands are smeared by 0.1 eV, and their lifetimes, which would smooth peaks and dips, are left out.", "A reflectance is a flat surface's at normal incidence, and the colour is that of its mirror reflection in daylight. They and ε are means over polarisations. The film is free-standing and has that mean ε, and the sunlight is AM1.5G. The sphere is far smaller than the wavelength, and a value for a range is a mean over photon energy. The dip is the lowest clear local minimum from 390 to 750 nm, and its place is only rough.", "r²SCAN puts the filled d bands of Ag too high, so any transitions from them begin too low, in a true metal by some tenths of an eV.", "The lowest plasmon is taken as the first energy at which ε₁ rises through zero with an ε₂ under 2, or under 5 if that zero is sharp. The strongest peak of energy loss can lie far higher."], "values": {"unscreened_plasma_energy_of_free_electrons_eV": 8.02, "polarisation_of_plasmon_and_onset": "none, as they are those of the mean ε", "lowest_plasmon_eV": 7.63, "interband_onset_eV": null, "reflectance_percent": {"450 nm": 66, "550 nm": 63, "633 nm": 84, "650 nm": 87}, "permittivity_at_633_nm": {"ε1": -12, "ε2": 4.1}, "dip_in_reflectance": {"wavelength_nm": 520, "reflectance_percent": 56}, "interband_ε2": {"0.5 eV": 50, "0.75 eV": 25, "1 eV": 10, "1.25 eV": 4.7, "1.5 eV": 3.0, "2 eV": 3.5, "3 eV": 5.8, "5 eV": 3.6}, "plasmonic_quality_−ε1/ε2_at_633_nm": 3.0, "colour_CIELAB": {"L*": 86, "a*": 13, "b*": 3, "C*": 13}, "sunlight_absorbed_by_an_opaque_piece_percent": 17, "daylight_through_a_10_nm_film_percent": 48, "width_of_hyperbolic_range_eV": 0.0, "absorption_of_a_small_sphere_in_water_um2_per_um3": {"400 to 700 nm": 28, "700 to 1350 nm": 1.0}, "mean_interband_ε2_from_800_to_2500_nm": 15}, "structure": {"cell": {"a": 3.197, "c": 6.61}, "sites": [["Mg", "2g", 0, 0, 0.2333], ["Pd", "1c", 0.5, 0.5, 0], ["Ag", "1d", 0.5, 0.5, 0.5]], "relaxed_in": "r²SCAN", "starting_structure": "a calculated one from the Materials Project"}, "ground_state": {"method": "r²SCAN", "program": "dft", "energy_above_hull_meV_per_atom": 0, "magnetic_order": "none"}, "notes_on_the_results": {"notes": ["With the transitions between bands, the lowest plasmon lies at 7.63 eV, where the mean ε₁ rises through zero and ε₂, with the free electrons' part, is 1.9. By axis, the lowest plasmons are: 7.45 eV across c and 7.82 eV along c.", "Up to 8 eV, the mean ε₂ of the transitions between bands has local peaks of 9.1 at 2.5 eV and 4.0 at 4.8 eV. It is already over 1 at 0.3 eV, the lowest energy that is looked at, so no onset is given. A clear window, in which it stays under 1 just above the plasmon, is looked for only where the plasmon lies under 5 eV.", "At 633 nm, depending on the polarisation, it reflects 83% across c and 87% along c, a contrast of 4 points.", "Between 0.5 and 5 eV, a small sphere of it in water absorbs with its most prominent peak at 4.20 eV, where its cross-section for each volume is 124 μm² per μm³ and ε is −2.6 + 3.2i. The sphere's plasmon needs ε₁ near −3.5 and a small ε₂.", "From 7.46 eV to 7.82 eV, ε₁ is negative for one polarisation and positive for another. But to count as hyperbolic it has to be larger in size than ε₂ in both, and no such range is 0.05 eV wide. Within that stretch it comes nearest at 7.68 eV, where ε is 0.08 + 1.9i across c and −0.08 + 1.7i along c."]}, "run_times": {"this_property": ["r²SCAN single point with independent-particle optics (4 atoms, 968 k-points, 484-point k-mesh for the optics, 56 bands, k·p interpolation between the k-points): 31 s on 4 vCPUs (AMD EPYC)."]}}